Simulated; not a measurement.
{"formula": "Zr2CrPt9", "space_group": "P4/mmm", "property": "relaxed structure and formation energy", "method": {"name": "r²SCAN", "program": "our DFT code", "known_error": "On magnetic metals in our tests, it missed measured formation enthalpies by 0.08 eV per atom and volumes by 2% on average. Its competing phases and elements may have used any of our builds. Put on one zero, their energies agreed within 0.13 meV per atom in nine of ten, but about one magnetic run in fifty ended in another state."}, "notes": ["A learned potential took the relaxation's first steps, and DFT finished it. No distortion of lower symmetry was looked for, except any that an order of spins or orbitals brings, so the crystal may be unstable against one.", "The values with spin–orbit coupling rest on a further run, with no atom moved and the spins started along c. All the others leave it out. In our tests on six compounds, our DFT code and VASP differed by 0.01 eV per atom on average in the coupling's effect on the formation energy.", "The hull is built from a list of measured and predicted phases of these elements, in the same method. Most of those were relaxed by a learned potential and then loosely by DFT, which in a few left the potential's cell as it was.", "In our tests the cohesive energies of 22 transition metals missed by 0.4 eV per atom on average, and a compound carries its elements' errors in proportion.", "The states at the Fermi level are averaged over about 0.1 eV.", "A label such as Pt1 counts that element's sites, in the structure's order.", "The formation energy is relative to ω-Zr (lower in r²SCAN than its usual form), antiferromagnetic bcc Cr and fcc Pt.", "Our list of phases has no other structure of this formula, so none was compared.", "r²SCAN puts the magnetic metals Cr, Fe and Co too low in energy beside many of their compounds, so one that has been made can seem unstable, most of all where that element is among its competing phases. In our tests, the formation energies of CoSb, Co₂P, Zr₂Co, HfCo₂, FeGe, FeSi and Cr₃Si lay about 0.1 to 0.2 eV per atom above measured ones, but those of Pt's alloys with Cr or Fe (CrPt₃, FePt, FePt₃ and Fe₃Pt) lay about as far below.", "r²SCAN can give a metal moments that are too large, or that the real one lacks, and can choose the wrong order."], "caution": "Some of these results are doubtful; see the notes after them.", "structure": {"cell": {"a": 3.987, "c": 11.954}, "sites": [["Zr", "2g", 0, 0, 0.3277], ["Cr", "1a", 0, 0, 0], ["Pt", "1c", 0.5, 0.5, 0], ["Pt", "2e", 0, 0.5, 0.5], ["Pt", "2h", 0.5, 0.5, 0.332], ["Pt", "4i", 0, 0.5, 0.1636]], "relaxed_in": "r²SCAN", "before_relaxation": {"source": "a calculated one from the Alexandria database", "space_group": "P4/mmm", "cell": {"a": 4.014, "c": 12.037}, "sites": [["Zr", "2g", 0, 0, 0.3276], ["Cr", "1a", 0, 0, 0], ["Pt", "1c", 0.5, 0.5, 0], ["Pt", "2e", 0, 0.5, 0.5], ["Pt", "2h", 0.5, 0.5, 0.3314], ["Pt", "4i", 0, 0.5, 0.1627]]}}, "values": {"formation_energy_eV_per_atom": -0.849, "energy_above_hull_meV_per_atom": 8, "cohesive_energy_eV_per_atom": 6.35, "band_gap_eV": 0.0, "states_at_fermi_level_per_eV_per_atom": 0.68, "unenhanced_sommerfeld_coefficient_mJ_per_K2_per_mol_of_atoms": 1.59, "density_g_per_cm3": 17.39, "volume_Å3_per_atom": 15.83, "magnetic_order": "ferromagnetic", "kind_of_order_is_decided_in_this_method": false, "net_moment_μB_per_formula_unit": 3.33, "formation_energy_with_spin_orbit_eV_per_atom": -0.822, "band_gap_with_spin_orbit_eV": 0.0, "states_at_fermi_level_with_spin_orbit_per_eV_per_atom": 0.67, "dimensions_of_bonding": 3, "is_polar": false, "nearest_neighbours_Å": {"Cr–Pt": 2.79, "Pt–Pt": 2.79, "Zr–Pt": 2.8}, "neighbours": {"Zr": "12 Pt (4 at 2.80, 4 at 2.82 and 4 at 2.87 Å) [cuboctahedron]", "Cr": "12 Pt (8 at 2.79 and 4 at 2.82 Å) [cuboctahedron]", "Pt1": "8 Pt at 2.79 Å and 4 Cr at 2.82 Å [cuboctahedron]", "Pt2": "8 Pt (4 at 2.82 and 4 at 2.83 Å) and 4 Zr at 2.87 Å [cuboctahedron]", "Pt3": "4 Zr at 2.82 Å and 8 Pt at 2.83 Å [cuboctahedron]", "Pt4": "2 Cr at 2.79 Å, 8 Pt (2 at 2.79, 4 at 2.82 and 2 at 2.83 Å) and 2 Zr at 2.80 Å [cuboctahedron]"}, "shortest_distances_of_other_pairs_Å": {"Zr–Cr": 3.92, "Zr–Zr": 3.99, "Cr–Cr": 3.99}, "lowest_mixture_of_other_formulas": [{"formula": "ZrPt3", "space_group": "P6_3/mmc", "share_of_atoms": 0.667, "formation_energy_eV_per_atom": -1.119, "structure_is_from": "the Materials Project"}, {"formula": "CrPt3", "space_group": "Pm-3m", "share_of_atoms": 0.333, "formation_energy_eV_per_atom": -0.334, "structure_is_from": "the Materials Project"}], "energy_above_that_mixture_meV_per_atom": 8}, "notes_on_the_results": {"notes": ["The magnetic order is undecided, since the lowest states are too close to rank with confidence."]}, "run_times": {"relaxation_and_ground_state": ["The learned potential PET-OMat, first guess at the structure, which DFT may not use (12 atoms): 9 s on 4 vCPUs (AMD EPYC).", "Our DFT code, r²SCAN single point, 3 runs (12 atoms, spin-polarised): from 29 s (324 k-points, light settings) to 49 s (50 k-points) on 4 vCPUs (Intel Xeon), summing to 1.9 min.", "Our DFT code, r²SCAN single point, 9 runs (spin-polarised): from 9 s (24 atoms, 128 k-points, light settings) to 52 s (48 atoms, 81 k-points, light settings) on 16 vCPUs, summing to 3.9 min.", "Our DFT code, r²SCAN relaxation (12 atoms, 196 k-points, spin-polarised, 5 steps): 10 s on 16 vCPUs (AMD EPYC).", "Our DFT code, r²SCAN single point with band energies (12 atoms, 648 k-points, bands at 126 k-points, spin-polarised): 25 s on 16 vCPUs (AMD EPYC).", "Our DFT code, r²SCAN single point with density of states (12 atoms, 150 k-points, 1,200-point k-mesh for the density of states, spin-polarised): 20 s on 16 vCPUs (Intel Xeon).", "Our DFT code, r²SCAN+SOC single point with density of states (12 atoms, 150 k-points, 1,200-point k-mesh for the density of states): 67 s on 16 vCPUs (Intel Xeon).", "Together these used 1.7 vCPU-hours."]}}